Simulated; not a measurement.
{"formula": "Na2Mn2VSe6", "space_group": "C2/m", "property": "electric field gradients and quadrupole couplings", "method": {"name": "r²SCAN", "program": "our DFT code", "known_error": "In our tests on 74 crystals, none a known magnet or with a U, 83 quadrupole couplings lay typically 10% from the measured ones, but small ones can be far off, and in four salts with nearly degenerate d orbitals Fe's Mössbauer splittings were mostly 1.6 to 3 times too large."}, "notes": ["The gradients are for atoms at rest. Vzz is the tensor's principal value of largest size. A coupling is the size of eQVzz/h, for the isotope's tabulated quadrupole moment Q (Stone, IAEA, INDC(NDS)-0833, 2021). A site's number counts its element's sites in the structure's order.", "The gradients are those of the magnetic state, whose order, uneven filling of the orbitals or slight distortion can give a site a gradient or an asymmetry that the structure's symmetry forbids. Where it makes a site's atoms differ, the largest is given. An NQR line leaves out the hyperfine field of that order, which would split it.", "The remaining notes are on the crystal's structure and ground state.", "r²SCAN can give a metal moments that are too large, or that the real one lacks, and can choose the wrong order."], "caution": "Some of these results are doubtful; see the notes after them.", "structure": {"cell": {"a": 6.461, "b": 11.085, "c": 7.245, "beta": 107.67}, "sites": [["Na", "4g", 0, 0.167, 0], ["Mn", "4h", 0, 0.333, 0.5], ["V", "2c", 0, 0, 0.5], ["Se", "4i", 0.2696, 0, 0.2987], ["Se", "8j", 0.2346, 0.1683, 0.7]], "relaxed_in": "r²SCAN", "starting_structure": "a calculated one from the Alexandria database"}, "values": {"sites": {"Na": {"Vzz_1e21_V_per_m2": -0.41, "asymmetry": 0.33, "Vzz_axis": "at 41° to its shortest bond (to Se)", "isotope": "23Na", "quadrupole_coupling_size_MHz": 1.02, "highest_NQR_line_MHz": 0.52}, "Mn": {"Vzz_1e21_V_per_m2": 0.83, "asymmetry": 0.39, "isotope": "55Mn", "quadrupole_coupling_size_MHz": 6.64, "highest_NQR_line_MHz": 1.94}, "V": {"Vzz_1e21_V_per_m2": -2.11, "asymmetry": 0.82, "isotope": "51V", "quadrupole_coupling_size_MHz": 2.65, "highest_NQR_line_MHz": 0.528}, "Se1": {"Vzz_1e21_V_per_m2": -11.3, "asymmetry": 0.11}, "Se2": {"Vzz_1e21_V_per_m2": -12.9, "asymmetry": 0.4}}}, "ground_state": {"method": "r²SCAN", "program": "our DFT code", "energy_above_hull_meV_per_atom": 0, "magnetic_order": "ferromagnetic", "kind_of_order_is_decided_in_this_method": false}, "repeats": [{"of": "a calculation of field gradients", "report": ["Electric field gradients at Na, by VASP in r²SCAN, for the crystal at rest. Vzz is the tensor's principal value of largest size, in 10²¹ V/m², and η its asymmetry. C_Q is the size of eQVzz/h, for ²³Na, which has spin 3/2 and Q = +104 mb. Every atom is held where it was in our DFT code's calculation of the field gradients.", "Na: Vzz = −0.42 at 41° to its shortest bond (to Se) and η = 0.34, so ²³Na has C_Q = 1.06 MHz and its NQR line at 0.539 MHz.", "Vzz at other sites: Mn +0.86, V −2.05 (with η = 0.86, so of unsure sign), Se1 −10.9, Se2 −12.5.", "In our tests in r²SCAN, gradients of under 10²¹ V/m² differed between the two codes by 0.09 × 10²¹ or more at one site in ten.", "The number of sites follows from the structure, which the repeat holds, so it isn't checked."]}], "notes_on_the_results": {"notes": ["At Mn, V, Se1 and Se2, a coarser mesh of k-points may change the gradient by up to a quarter, or by 0.04 × 10²¹ V/m² where it is small.", "Where the asymmetry is near 1, Vzz's sign and axis say little.", "The remaining notes are on the crystal's structure and ground state.", "The magnetic order is undecided, since the lowest states are too close to rank with confidence.", "The ground state's bands, in r²SCAN, touch or overlap only slightly, and that functional can close a real gap."]}, "run_times": {"this_property": ["Our DFT code, r²SCAN single point with electric field gradients, 2 runs (11 atoms, spin-polarised): 81 s (360 k-points) and 3.4 min (800 k-points) on 16 vCPUs (Intel Xeon)."]}}